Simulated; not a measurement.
{"material": "amorphous SiO₂/largely crystalline HfO₂ with an oxide layer of 75% Nb and 25% Th", "family": "dipole layers between amorphous silica and largely crystalline hafnia", "design": {"dopant": "Nb", "codopant": "Th", "share": 25}, "added_cations_1e14_per_cm2": {"Nb": 5.44, "Th": 1.81}, "method": "Learned potentials made this structure. NEP89 quenched the two films, and PET-MAD relaxed them, and then, with every mass set to 25 u, melted the middle of the stack at 5000 K, held it at 3200 K for 4.5 ps, cooled it to 1400 K in 9 ps and then to 100 K, and relaxed it. r²SCAN at 500 eV (PAW, Γ point, dipole correction) then relaxed it for up to 12 steps, towards 0.12 eV/Å. Atoms tagged 0 stayed where the potentials put them, and those tagged 2 moved as one body. The undoped stacks' and crystalline oxides' values were calculated beforehand in the DFT code, with the same PAW files. A threshold shift is the vacuum step of a blank, which is the same stack with a layer of HfO₂, less this stack's.", "check_against_measurements": "This method missed its check: for six elements, differences between mean shifts were 0.32 V off, where 0.25 was allowed and predicting no change gives 0.44. That supports a large change's direction, and not its size. The other quantities are unchecked. No measured shift was compared for Nb. No measured shift was compared for Th.", "limits": "There is no silicon channel, gate metal or fixed charge, and the layer was put at the interface by hand. The potentials have no explicit long-range electrostatics. PET-MAD's energies favour large dipoles more than r²SCAN's do, so it probably exaggerates differences between layers. The slab's free faces can set its gap. The melt's height is fixed by an assumed volume for each oxide, which the added thickness mostly repeats.", "note": "This is one small glass. Its step scatters from glass to glass by 0.6 to 1.2 V, depending on the layer, so only the mean of many is a prediction. A state's shares are as the DFT code divides it among the atoms, and another division would give other shares.", "zero_of_the_shifts": "The blank only adds HfO₂ to HfO₂, which should shift nothing, yet its vacuum step lies 0.26 ± 0.05 V from that of the stack with no layer, for an unknown cause. So the zero of these shifts is unsure by about that much, and those from the blank were mostly more negative than the measured ones. This layer's mean shift is negative from the blank and positive from the stack with no layer, so the calculation doesn't show which way it moves a threshold.", "threshold_shift_of_all_cells_V": {"mean": -0.131, "standard_error": 0.058, "cells": 126, "mean_from_the_stack_with_no_layer": 0.15}, "r2SCAN": {"vacuum_step_hafnia_less_silica_eV": -1.514, "slab_gap_eV": 3.584, "highest_filled_state_shares": {"Si": 0.03, "O": 0.95, "Hf": 0.01, "Nb": 0.02, "Th": 0.0}, "lowest_empty_state_shares": {"Si": 0.02, "O": 0.32, "Hf": 0.04, "Nb": 0.6, "Th": 0.02}, "threshold_shift_V": -0.269, "largest_force_left_eV_per_angstrom": 0.085, "dopants": {"Nb": {"effective_coordination_number": 4.29, "oxygen_bond_angstrom": 1.887, "share_of_its_oxygens_on_Si": 0.44, "share_of_its_oxygens_on_Hf": 0.26}, "Th": {"effective_coordination_number": 5.08, "oxygen_bond_angstrom": 2.307, "share_of_its_oxygens_on_Si": 0.18, "share_of_its_oxygens_on_Hf": 0.36}}, "Si_O_Si_bridges": 41, "oxygens_on_one_Si": 14, "O_O_bonds": 0}, "structure_from_the_learned_potentials": {"cell_angstrom": [10.5, 10.5, 30.0], "elements": "Si Si Si O O Si O Si O O O O O Si O Si O Si O O O Si O O Si O O O O O Si Si Si O Si Si O Si O O O O Si O Si O O O O O Si Si O O O Si Si O O O Si O O Si O O O O O O O O O O Hf O Hf Hf Hf O O Hf O O O O O O Hf Hf O Hf Hf O O Hf Hf O O Hf Hf Hf O O O Hf O Hf O Hf Hf O O O O O Hf O O Hf O O O O O O O O O O Hf O O O O O Hf O O Hf O O O Hf O O O O Nb O O Th O Nb O O O O O Nb O Th Nb O O O O O Nb O Nb", "tags": "011111111000010101011101111100100011001111100111110000000001000010010111211122221121122112212122121221212111221211121122111121211211222121222221111111111111111111111111111", "positions_angstrom": [[6.223, 4.49, 6.566], [5.861, 4.292, 9.627], [8.324, 2.81, 10.654], [0.098, 5.834, 11.753], [7.807, 8.128, 12.504], [1.321, 5.744, 10.677], [0.938, 5.078, 9.261], [6.493, 8.868, 11.868], [3.999, 6.484, 16.72], [4.187, 0.811, 5.916], [7.568, 8.087, 6.017], [6.368, 3.982, 8.094], [7.666, 4.291, 5.818], [4.248, 9.92, 13.786], [9.73, 7.758, 7.499], [3.408, 3.514, 11.473], [4.166, 2.169, 8.11], [8.234, 0.147, 16.162], [9.373, 4.705, 7.753], [9.922, 1.473, 14.272], [2.503, 2.161, 11.144], [3.125, 0.67, 11.313], [4.89, 8.663, 6.371], [4.421, 2.502, 16.759], [9.253, 2.737, 13.606], [5.308, 5.801, 9.571], [5.572, 7.865, 11.025], [8.509, 2.42, 12.201], [3.679, 10.112, 8.209], [10.27, 10.38, 7.226], [7.425, 0.074, 9.417], [9.988, 9.17, 8.24], [6.169, 7.696, 6.826], [6.127, 0.39, 8.391], [5.216, 7.396, 9.525], [1.728, 8.632, 14.564], [9.416, 6.224, 5.469], [9.2, 7.764, 5.964], [9.726, 3.389, 10.107], [2.514, 4.853, 11.305], [6.942, 10.032, 10.862], [9.235, 5.964, 14.529], [2.246, 8.565, 9.773], [8.571, 9.499, 8.917], [10.389, 3.931, 8.765], [3.684, 7.9, 9.22], [8.035, 1.537, 9.707], [7.175, 3.951, 10.52], [1.714, 7.293, 10.597], [9.77, 10.05, 12.186], [9.216, 4.729, 6.122], [3.746, 9.859, 6.589], [6.428, 7.874, 8.45], [5.076, 3.48, 5.961], [2.205, 9.547, 6.049], [0.645, 10.102, 5.893], [0.906, 2.618, 6.224], [0.977, 9.071, 8.86], [0.717, 1.18, 5.421], [4.649, 3.529, 10.412], [3.995, 2.358, 6.49], [5.842, 6.102, 6.528], [2.51, 2.918, 6.098], [4.596, 0.791, 8.872], [4.506, 0.745, 10.453], [0.59, 2.769, 7.843], [10.373, 3.712, 5.547], [2.401, 9.832, 10.788], [10.183, 8.895, 5.198], [5.628, 9.415, 13.123], [3.847, 3.471, 13.032], [0.579, 7.853, 13.651], [9.744, 4.562, 22.98], [6.287, 8.838, 19.272], [8.101, 4.663, 19.316], [9.76, 5.992, 19.231], [0.995, 0.427, 23.273], [6.244, 8.335, 24.37], [2.74, 3.088, 24.372], [6.244, 9.809, 22.981], [1.0, 3.243, 20.889], [9.773, 2.132, 20.663], [6.244, 1.836, 22.787], [1.001, 0.726, 21.096], [4.608, 0.696, 21.13], [4.492, 1.792, 24.745], [0.994, 1.797, 24.745], [2.795, 0.643, 19.294], [6.243, 2.115, 20.616], [9.744, 3.09, 24.372], [2.745, 9.812, 22.987], [9.81, 7.37, 20.657], [6.241, 3.087, 24.372], [9.811, 8.727, 19.065], [0.994, 7.045, 24.746], [9.747, 8.339, 24.374], [4.438, 9.971, 19.473], [2.744, 1.839, 22.787], [5.862, 0.967, 18.828], [4.494, 0.425, 23.272], [4.492, 5.673, 23.266], [8.16, 9.855, 19.414], [6.247, 7.085, 22.783], [4.566, 5.926, 21.164], [7.99, 1.792, 24.743], [0.96, 10.05, 19.294], [8.023, 3.198, 20.822], [2.726, 2.119, 20.68], [7.995, 7.042, 24.739], [0.993, 5.678, 23.27], [6.263, 7.346, 20.72], [0.99, 4.239, 24.799], [9.8, 3.508, 19.049], [2.886, 6.056, 19.24], [4.561, 0.246, 15.126], [4.492, 4.233, 24.793], [0.969, 4.694, 19.38], [1.037, 5.945, 21.088], [9.75, 1.841, 22.789], [2.745, 8.337, 24.372], [8.072, 8.443, 20.91], [4.501, 3.215, 20.991], [8.576, 9.683, 14.885], [7.828, 0.666, 21.011], [7.992, 4.234, 24.795], [7.862, 5.911, 21.016], [9.746, 9.812, 22.985], [2.791, 3.564, 19.141], [7.84, 4.971, 17.235], [6.243, 4.559, 22.98], [2.684, 7.386, 20.739], [5.718, 4.608, 15.229], [4.495, 7.04, 24.739], [2.743, 7.088, 22.785], [9.755, 7.091, 22.786], [2.549, 8.494, 18.803], [7.993, 5.674, 23.268], [1.038, 8.535, 20.868], [2.741, 4.561, 22.984], [7.994, 0.423, 23.272], [4.496, 9.482, 24.797], [7.993, 9.484, 24.798], [0.996, 9.487, 24.802], [4.502, 4.656, 19.577], [3.477, 0.476, 12.856], [9.422, 1.064, 16.679], [8.207, 3.522, 14.566], [5.997, 6.264, 18.979], [5.298, 0.941, 16.77], [4.395, 8.464, 20.843], [1.784, 2.512, 15.675], [3.509, 3.99, 15.121], [0.012, 3.766, 13.401], [0.676, 1.049, 15.797], [6.996, 6.972, 15.463], [4.663, 9.654, 17.409], [3.268, 8.631, 14.057], [6.225, 3.666, 19.168], [7.692, 9.614, 17.321], [9.344, 8.888, 13.339], [1.183, 10.14, 14.576], [6.035, 7.741, 17.162], [7.499, 5.084, 15.443], [1.306, 5.5, 17.409], [6.966, 1.167, 15.942], [1.201, 0.108, 17.319], [1.953, 5.526, 14.486], [1.621, 8.019, 16.049], [0.291, 5.588, 13.632], [9.729, 0.716, 19.261], [2.378, 6.985, 17.432]]}, "structure_after_r2SCAN": {"cell_angstrom": [10.5, 10.5, 30.0], "elements": "Si Si Si O O Si O Si O O O O O Si O Si O Si O O O Si O O Si O O O O O Si Si Si O Si Si O Si O O O O Si O Si O O O O O Si Si O O O Si Si O O O Si O O Si O O O O O O O O O O Hf O Hf Hf Hf O O Hf O O O O O O Hf Hf O Hf Hf O O Hf Hf O O Hf Hf Hf O O O Hf O Hf O Hf Hf O O O O O Hf O O Hf O O O O O O O O O O Hf O O O O O Hf O O Hf O O O Hf O O O O Nb O O Th O Nb O O O O O Nb O Th Nb O O O O O Nb O Nb", "tags": "011111111000010101011101111100100011001111100111110000000001000010010111211122221121122112212122121221212111221211121122111121211211222121222221111111111111111111111111111", "positions_angstrom": [[6.223, 4.49, 6.566], [5.873, 4.279, 9.634], [8.336, 2.775, 10.65], [0.114, 5.75, 11.782], [7.877, 8.099, 12.476], [1.326, 5.705, 10.697], [0.953, 5.055, 9.268], [6.557, 8.842, 11.864], [4.061, 6.139, 16.776], [4.187, 0.811, 5.916], [7.568, 8.087, 6.017], [6.368, 3.982, 8.094], [7.666, 4.291, 5.818], [4.264, 9.793, 13.762], [9.73, 7.758, 7.499], [3.426, 3.479, 11.478], [4.166, 2.169, 8.11], [8.261, -0.107, 16.187], [9.373, 4.705, 7.753], [10.012, 1.297, 14.254], [2.515, 2.125, 11.171], [3.138, 0.634, 11.326], [4.89, 8.663, 6.371], [4.472, 2.228, 16.833], [9.33, 2.553, 13.576], [5.321, 5.789, 9.581], [5.633, 7.838, 11.026], [8.548, 2.305, 12.175], [3.679, 10.112, 8.209], [10.27, 10.38, 7.226], [7.424, 0.07, 9.412], [9.988, 9.17, 8.24], [6.169, 7.696, 6.826], [6.127, 0.39, 8.391], [5.231, 7.384, 9.536], [1.801, 8.419, 14.56], [9.416, 6.224, 5.469], [9.2, 7.764, 5.964], [9.724, 3.381, 10.102], [2.532, 4.824, 11.322], [6.966, 10.033, 10.87], [9.316, 5.725, 14.589], [2.237, 8.542, 9.785], [8.571, 9.499, 8.917], [10.389, 3.931, 8.765], [3.695, 7.895, 9.257], [8.04, 1.532, 9.672], [7.177, 3.913, 10.538], [1.692, 7.262, 10.592], [9.923, 9.92, 12.194], [9.216, 4.729, 6.122], [3.746, 9.859, 6.589], [6.428, 7.874, 8.45], [5.076, 3.48, 5.961], [2.205, 9.547, 6.049], [0.645, 10.102, 5.893], [0.906, 2.618, 6.224], [0.977, 9.071, 8.86], [0.717, 1.18, 5.421], [4.652, 3.51, 10.399], [3.995, 2.358, 6.49], [5.842, 6.102, 6.528], [2.51, 2.918, 6.098], [4.596, 0.791, 8.872], [4.51, 0.722, 10.454], [0.59, 2.769, 7.843], [10.373, 3.712, 5.547], [2.402, 9.803, 10.8], [10.183, 8.895, 5.198], [5.682, 9.362, 13.127], [3.893, 3.404, 13.024], [0.652, 7.638, 13.665], [9.758, 4.226, 23.01], [6.317, 8.501, 19.298], [8.104, 4.349, 19.358], [9.763, 5.675, 19.275], [1.009, 0.091, 23.303], [6.258, 8.0, 24.4], [2.754, 2.753, 24.402], [6.258, 9.473, 23.011], [1.009, 2.919, 20.92], [9.784, 1.809, 20.692], [6.257, 1.501, 22.817], [1.012, 0.404, 21.113], [4.631, 0.364, 21.16], [4.506, 1.456, 24.775], [1.008, 1.461, 24.775], [2.821, 0.296, 19.328], [6.261, 1.798, 20.651], [9.758, 2.755, 24.402], [2.759, 9.476, 23.016], [9.824, 7.061, 20.692], [6.255, 2.752, 24.402], [9.812, 8.408, 19.095], [1.008, 6.709, 24.776], [9.761, 8.004, 24.404], [4.483, 9.655, 19.499], [2.758, 1.504, 22.817], [5.917, 0.635, 18.876], [4.507, 0.09, 23.302], [4.505, 5.338, 23.295], [8.167, 9.542, 19.452], [6.261, 6.75, 22.813], [4.582, 5.592, 21.203], [8.004, 1.457, 24.773], [0.96, 9.736, 19.288], [8.039, 2.879, 20.863], [2.733, 1.787, 20.706], [8.009, 6.707, 24.769], [1.007, 5.343, 23.299], [6.272, 7.017, 20.754], [1.004, 3.904, 24.829], [9.806, 3.192, 19.08], [2.932, 5.738, 19.256], [4.504, 0.035, 15.166], [4.506, 3.898, 24.823], [0.97, 4.37, 19.408], [1.06, 5.618, 21.111], [9.764, 1.506, 22.818], [2.758, 8.002, 24.402], [8.084, 8.121, 20.948], [4.51, 2.884, 21.019], [8.668, 9.49, 14.893], [7.85, 0.342, 21.054], [8.006, 3.899, 24.824], [7.871, 5.581, 21.058], [9.76, 9.476, 23.015], [2.795, 3.237, 19.18], [7.836, 4.775, 17.274], [6.257, 4.223, 23.01], [2.686, 7.057, 20.76], [5.79, 4.311, 15.26], [4.509, 6.705, 24.769], [2.756, 6.753, 22.815], [9.768, 6.755, 22.816], [2.5, 8.141, 18.801], [8.006, 5.338, 23.298], [1.05, 8.216, 20.902], [2.754, 4.226, 23.014], [8.007, 0.088, 23.302], [4.51, 9.146, 24.827], [8.006, 9.148, 24.828], [1.01, 9.152, 24.832], [4.516, 4.327, 19.613], [3.512, 0.392, 12.863], [9.422, 0.867, 16.678], [8.29, 3.283, 14.589], [6.017, 5.933, 19.031], [5.309, 0.647, 16.801], [4.398, 8.135, 20.844], [1.827, 2.266, 15.728], [3.562, 3.743, 15.149], [0.076, 3.586, 13.338], [0.685, 0.827, 15.814], [7.012, 6.702, 15.428], [4.712, 9.332, 17.431], [3.308, 8.47, 13.955], [6.244, 3.34, 19.206], [7.747, 9.337, 17.339], [9.456, 8.751, 13.32], [1.206, 9.907, 14.611], [6.104, 7.398, 17.186], [7.561, 4.824, 15.457], [1.309, 5.209, 17.447], [6.958, 0.861, 15.943], [1.175, -0.159, 17.338], [1.994, 5.286, 14.539], [1.787, 7.755, 16.026], [0.35, 5.398, 13.653], [9.73, 0.402, 19.279], [2.415, 6.667, 17.437]]}, "run_times": ["melt and quench of 2 cells with the learned potential PET-MAD, 64 runs (171 atoms): 2,318 to 5,538 s each on 4 vCPUs (AMD EPYC, Intel Xeon).", "r²SCAN relaxation, 128 runs (171 atoms): 137 to 704 s each on 16 vCPUs (AMD EPYC, Intel Xeon).", "HSE06 single point, 4 runs (171 atoms): 494 to 1,164 s each on 16 vCPUs (AMD EPYC, Intel Xeon)."]}